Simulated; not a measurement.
{"material": "PtZn on CdS(0001)", "family": "metallic compounds on III–V and II–VI semiconductors", "design": {"semiconductor": "CdS", "face": "(0001)", "contact": "PtZn"}, "name": "PtZn on CdS(0001)", "semiconductor": "CdS", "semiconductor_face": "(0001)", "contact": "PtZn", "contact_structure": "relaxed from COD 1522602", "contact_space_group": "P4/mmm", "spin": "none, so any magnetic order is left out", "terminating_element": null, "segregated_element": null, "method": "Periodic cells of alternating semiconductor and contact, each with two interfaces and its own orientation of the contact, which takes the strain. The learned potential PET-MAD chose each cell's endings and arrangement. Our DFT code then relaxed all but the semiconductor's middle in r²SCAN (PAW, 480 eV). A barrier joins r²SCAN's Fermi level to the bulk's HSE06 band edges through the electrostatic potential in that middle, with spin–orbit coupling in the valence edge. It is the named face's, and the interface energy is the mean of that face's and the opposite one's. The interface energy is against the bulk semiconductor and the strained contact, whose strain energy is the learned potential's, at the chemical potentials given, which are in the middle of any range that is left free, and against the pure element for any added atoms. That with no reservoir has each cell at the potentials that favour it least, of those that the two crystals allow. A relaxation has settled once its forces are under 0.12 eV/Å and the next step promises under 0.03 eV, or once they are under 0.35 eV/Å and two steps have gained under 0.03 eV.", "check_against_measurements": {"summary": "This method failed its comparison with measurements on such contacts. Against 47 published barriers of cleanly laid contacts on III–V crystals, nearly all pure metals and two on an antimony-covered face, it was 0.30 eV off (root mean square), and 0.19 eV too low on average. The difference between two contacts on one crystal was 0.22 eV off, which is worse than the 0.17 eV of predicting none, though the difference between two semiconductors under one metal did beat that. These compounds, the ordered alloys and interface energies are unchecked. So these values are this method's, and aren't known to be a real contact's.", "properties": {}}, "notes": ["on this polar face the barrier is rough, as the potential's slope in the semiconductor's middle is followed in a straight line to the face", "every interface is clean and at 0 K; the search lets the outer 3 to 4 Å of each crystal mix, which for a reactive metal can take up most or all of the contact, as that may be only 11 Å thick", "the search is short and can miss the lowest arrangement, and the barriers have no image lowering or band bending", "the k-mesh is shifted to leave out the zone's centre, so states at a band's very edge aren't sampled; a negative barrier means that the Fermi level lies in the band, and its size is rough", "VASP supplied the band edges' small steps from the k-mesh to the true extrema, and the spin–orbit shift", "the search could add or remove outer atoms, so the element that meets the contact needn't be the one that usually ends this face", "the comparison with measurements above has no II–VI crystal; in a separate one, electron barriers on ZnS, ZnTe and CdTe were nearly 0.4 eV too low"], "caution": "Some of these results are doubtful; see the notes after them.", "electron_barrier_eV": 0.31, "hole_barrier_eV": 1.86, "hse06_band_gap_eV": 2.16, "interface_energy_J_per_m2": 0.89, "interface_energy_with_no_reservoir_J_per_m2": 1.81, "values_are": "means over the cells", "cells_without_a_result": 0, "barrier_standard_error_eV": 0.12, "barrier_standard_error_is": "from these cells' scatter", "chemical_potentials_against_the_elements_eV": {"Cd": -0.81, "S": -0.81, "Pt": -0.63, "Zn": -0.63}, "cells": [{"contact_face": "(100)", "contact_strains_percent": [4.0, -2.6], "area_angstrom2": 60.2, "formula": "Cd28Pt24S32Zn32", "electron_barrier_eV": 0.25, "hole_barrier_eV": 1.91, "interface_energy_J_per_m2": 0.75, "rough_electron_barrier_at_the_opposite_face_eV": 0.21, "k_mesh": [4, 4, 1], "largest_force_eV_per_angstrom": 0.072, "relaxation_settled": true, "thickest_mixed_layer_angstrom": 0.0, "contact_atoms": 56, "contact_atoms_over_3.6_angstrom_from_the_semiconductors": 42, "structure_from_the_learned_potential": {"lattice_angstrom": [[0.0, 7.223, 0.0], [-8.341, 0.0, 0.0], [-1.005, 1.2, 39.41]], "species": ["Zn", "Zn", "Zn", "Zn", "Zn", "Zn", "Pt", "Pt", "Pt", "Pt", "Pt", "Pt", "Zn", "Zn", "Zn", "Zn", "Zn", "Zn", "S", "S", "S", "S", "Cd", "Cd", "Cd", "Cd", "S", "S", "S", "S", "Cd", "Cd", "Cd", "Cd", "S", "S", "S", "S", "Cd", "Cd", "Cd", "Cd", "S", "S", "S", "S", "Cd", "Cd", "Cd", "Cd", "S", "S", "S", "S", "Cd", "Cd", "Cd", "Cd", "S", "S", "S", "S", "Cd", "Cd", "Cd", "Cd", "S", "S", "S", "S", "Cd", "Cd", "Cd", "Cd", "S", "S", "S", "S", "Zn", "Zn", "Zn", "Zn", "Zn", "Zn", "Zn", "Zn", "Pt", "Pt", "Pt", "Pt", "Pt", "Pt", "Zn", "Zn", "Zn", "Zn", "Zn", "Zn", "Pt", "Pt", "Pt", "Pt", "Pt", "Pt", "Zn", "Zn", "Zn", "Zn", "Zn", "Zn", "Pt", "Pt", "Pt", "Pt", "Pt", "Pt"], "cartesian_positions_angstrom": [[-8.337, 6.031, -17.408], [-5.535, 2.42, -17.405], [-2.797, 2.42, -17.405], [-8.336, 2.42, -17.397], [-2.761, 6.031, -17.405], [-5.57, 6.031, -17.405], [-4.163, 0.551, -15.954], [-4.163, 4.292, -15.945], [-6.938, 4.187, -15.929], [-1.388, 4.187, -15.929], [-6.939, 0.656, -15.928], [-1.387, 0.656, -15.927], [-8.336, 6.027, -14.732], [-5.514, 2.414, -14.638], [-2.819, 2.413, -14.639], [-5.579, 6.031, -14.588], [-2.753, 6.031, -14.587], [-8.336, 2.421, -14.544], [-4.171, 2.424, -12.446], [-6.228, 6.063, -12.282], [-2.116, 6.063, -12.279], [-8.342, 2.46, -12.183], [-8.342, 0.042, -11.419], [-6.225, 3.679, -11.41], [-2.116, 3.679, -11.408], [-4.172, 0.082, -11.383], [-8.343, 7.214, -8.886], [-2.098, 3.61, -8.885], [-6.248, 3.611, -8.886], [-4.173, 0.013, -8.866], [-8.343, 2.404, -8.044], [-6.257, 6.019, -8.034], [-2.089, 6.019, -8.035], [-4.174, 2.415, -8.022], [-6.256, 6.019, -5.5], [-8.341, 2.408, -5.5], [-2.085, 6.019, -5.5], [-4.17, 2.408, -5.5], [-4.17, 7.223, -4.666], [-6.256, 3.612, -4.666], [0.0, 0.0, -4.666], [-2.085, 3.612, -4.666], [-4.17, 7.223, -2.112], [-6.256, 3.612, -2.112], [0.0, 0.0, -2.112], [-2.085, 3.612, -2.112], [-6.256, 6.019, -1.277], [-8.341, 2.408, -1.277], [-2.085, 6.019, -1.277], [-4.17, 2.408, -1.277], [-6.256, 6.019, 1.277], [-8.341, 2.408, 1.277], [-2.085, 6.019, 1.277], [-4.17, 2.408, 1.277], [-4.17, 7.223, 2.112], [-6.256, 3.612, 2.112], [0.0, 0.0, 2.112], [-2.085, 3.612, 2.112], [-4.17, 7.223, 4.666], [-6.256, 3.612, 4.666], [0.0, 0.0, 4.666], [-2.085, 3.612, 4.666], [-6.256, 6.019, 5.5], [-8.341, 2.408, 5.5], [-2.085, 6.019, 5.5], [-4.17, 2.408, 5.5], [-6.285, 6.055, 8.05], [-4.111, 2.445, 8.05], [-2.008, 5.979, 8.072], [-0.048, 2.367, 8.072], [-4.123, 7.213, 8.643], [-6.277, 3.6, 8.645], [-8.337, 0.007, 9.038], [-2.058, 3.62, 9.041], [-4.148, 0.018, 11.227], [-6.211, 3.629, 11.228], [-8.341, 7.228, 11.594], [-2.022, 3.616, 11.598], [-5.178, 1.823, 12.195], [-5.18, 5.435, 12.196], [-1.01, 5.427, 12.79], [-1.004, 1.813, 12.788], [-6.834, 3.624, 13.561], [-3.525, 0.01, 13.564], [-3.49, 3.622, 13.57], [-6.869, 0.01, 13.571], [-5.176, 1.818, 14.716], [-5.177, 5.429, 14.716], [-7.973, 1.856, 14.969], [-2.379, 5.467, 14.969], [-2.377, 1.777, 14.969], [-7.975, 5.388, 14.97], [-1.029, 3.621, 16.31], [-0.982, 0.01, 16.31], [-6.556, 0.01, 16.297], [-3.794, 3.621, 16.299], [-6.545, 3.622, 16.321], [-3.804, 0.01, 16.322], [-5.173, 1.814, 17.681], [-5.172, 5.426, 17.681], [-7.953, 1.81, 17.783], [-7.952, 5.429, 17.783], [-2.392, 1.818, 17.784], [-2.392, 5.421, 17.783], [-3.791, 3.62, 19.157], [-3.79, 0.008, 19.16], [-6.557, 3.62, 19.16], [-6.554, 0.008, 19.158], [-1.0, 3.619, 19.181], [-1.005, 0.008, 19.178], [-5.171, 1.815, 20.551], [-5.171, 5.422, 20.554], [-7.949, 1.812, 20.598], [-7.949, 5.426, 20.598], [-2.394, 1.812, 20.599], [-2.394, 5.425, 20.598]]}, "structure_relaxed_in_r2scan": {"lattice_angstrom": [[0.0, 7.223, 0.0], [-8.341, 0.0, 0.0], [-1.014, 1.206, 39.442]], "species": ["Zn", "Zn", "Zn", "Zn", "Zn", "Zn", "Pt", "Pt", "Pt", "Pt", "Pt", "Pt", "Zn", "Zn", "Zn", "Zn", "Zn", "Zn", "S", "S", "S", "S", "Cd", "Cd", "Cd", "Cd", "S", "S", "S", "S", "Cd", "Cd", "Cd", "Cd", "S", "S", "S", "S", "Cd", "Cd", "Cd", "Cd", "S", "S", "S", "S", "Cd", "Cd", "Cd", "Cd", "S", "S", "S", "S", "Cd", "Cd", "Cd", "Cd", "S", "S", "S", "S", "Cd", "Cd", "Cd", "Cd", "S", "S", "S", "S", "Cd", "Cd", "Cd", "Cd", "S", "S", "S", "S", "Zn", "Zn", "Zn", "Zn", "Zn", "Zn", "Zn", "Zn", "Pt", "Pt", "Pt", "Pt", "Pt", "Pt", "Zn", "Zn", "Zn", "Zn", "Zn", "Zn", "Pt", "Pt", "Pt", "Pt", "Pt", "Pt", "Zn", "Zn", "Zn", "Zn", "Zn", "Zn", "Pt", "Pt", "Pt", "Pt", "Pt", "Pt"], "cartesian_positions_angstrom": [[-8.328, 6.026, -17.432], [-5.51, 2.415, -17.408], [-2.81, 2.415, -17.411], [-8.335, 2.416, -17.4], [-2.749, 6.026, -17.401], [-5.578, 6.026, -17.402], [-4.162, 0.527, -15.951], [-4.162, 4.304, -15.945], [-6.939, 4.171, -15.941], [-1.384, 4.174, -15.943], [-6.943, 0.661, -15.94], [-1.38, 0.657, -15.943], [-8.334, 6.021, -14.799], [-5.497, 2.41, -14.665], [-2.829, 2.41, -14.675], [-5.594, 6.029, -14.576], [-2.73, 6.029, -14.575], [-8.331, 2.421, -14.539], [-4.18, 2.436, -12.378], [-6.218, 6.069, -12.256], [-2.135, 6.07, -12.25], [-8.347, 2.462, -12.181], [-8.346, 0.035, -11.465], [-6.232, 3.68, -11.427], [-2.123, 3.679, -11.43], [-4.178, 0.099, -11.379], [-8.344, 7.222, -8.897], [-2.093, 3.618, -8.877], [-6.255, 3.619, -8.875], [-4.174, 0.018, -8.84], [-8.344, 2.406, -8.065], [-6.264, 6.028, -8.054], [-2.083, 6.027, -8.055], [-4.174, 2.428, -8.043], [-6.256, 6.019, -5.5], [-8.341, 2.408, -5.5], [-2.085, 6.019, -5.5], [-4.17, 2.408, -5.5], [-4.17, 7.223, -4.666], [-6.256, 3.612, -4.666], [0.0, 0.0, -4.666], [-2.085, 3.612, -4.666], [-4.17, 7.223, -2.112], [-6.256, 3.612, -2.112], [0.0, 0.0, -2.112], [-2.085, 3.612, -2.112], [-6.256, 6.019, -1.277], [-8.341, 2.408, -1.277], [-2.085, 6.019, -1.277], [-4.17, 2.408, -1.277], [-6.256, 6.019, 1.277], [-8.341, 2.408, 1.277], [-2.085, 6.019, 1.277], [-4.17, 2.408, 1.277], [-4.17, 7.223, 2.112], [-6.256, 3.612, 2.112], [0.0, 0.0, 2.112], [-2.085, 3.612, 2.112], [-4.17, 7.223, 4.666], [-6.256, 3.612, 4.666], [0.0, 0.0, 4.666], [-2.085, 3.612, 4.666], [-6.256, 6.019, 5.5], [-8.341, 2.408, 5.5], [-2.085, 6.019, 5.5], [-4.17, 2.408, 5.5], [-6.281, 6.051, 8.03], [-4.118, 2.441, 8.03], [-2.001, 5.979, 8.054], [-0.056, 2.368, 8.055], [-4.115, 7.206, 8.652], [-6.285, 3.594, 8.657], [-8.328, 0.007, 9.051], [-2.07, 3.62, 9.051], [-4.158, 0.019, 11.208], [-6.194, 3.63, 11.212], [-8.35, 7.229, 11.595], [-2.006, 3.618, 11.595], [-5.177, 1.822, 12.2], [-5.177, 5.437, 12.199], [-1.007, 5.425, 12.814], [-1.006, 1.812, 12.814], [-6.863, 3.623, 13.561], [-3.505, 0.011, 13.565], [-3.478, 3.623, 13.592], [-6.866, 0.011, 13.593], [-5.177, 1.819, 14.701], [-5.178, 5.428, 14.701], [-7.979, 1.861, 14.984], [-2.375, 5.477, 14.984], [-2.375, 1.767, 14.984], [-7.979, 5.382, 14.985], [-1.039, 3.622, 16.329], [-0.974, 0.01, 16.334], [-6.561, 0.01, 16.303], [-3.796, 3.622, 16.299], [-6.535, 3.622, 16.321], [-3.812, 0.01, 16.325], [-5.175, 1.817, 17.663], [-5.175, 5.425, 17.663], [-7.953, 1.815, 17.793], [-7.954, 5.428, 17.793], [-2.396, 1.815, 17.794], [-2.396, 5.428, 17.794], [-3.798, 3.621, 19.173], [-3.795, 0.009, 19.174], [-6.555, 3.621, 19.177], [-6.553, 0.009, 19.17], [-1.002, 3.621, 19.194], [-1.007, 0.009, 19.203], [-5.176, 1.804, 20.577], [-5.176, 5.437, 20.579], [-7.951, 1.822, 20.626], [-7.951, 5.418, 20.626], [-2.401, 1.822, 20.625], [-2.401, 5.418, 20.625]]}}, {"contact_face": "(100)", "contact_strains_percent": [5.5, -3.9], "area_angstrom2": 90.4, "formula": "Cd42Pt36S48Zn47", "electron_barrier_eV": 0.66, "hole_barrier_eV": 1.5, "interface_energy_J_per_m2": 0.8, "rough_electron_barrier_at_the_opposite_face_eV": 0.17, "k_mesh": [4, 4, 1], "largest_force_eV_per_angstrom": 0.06, "relaxation_settled": true, "thickest_mixed_layer_angstrom": 0.0, "contact_atoms": 83, "contact_atoms_over_3.6_angstrom_from_the_semiconductors": 63, "structure_from_the_learned_potential": {"lattice_angstrom": [[-8.341, 0.0, 0.0], [2.085, -10.835, 0.0], [2.967, 4.808, 39.265]], "species": ["Zn", "Zn", "Zn", "Zn", "Zn", "Zn", "Zn", "Zn", "Zn", "Pt", "Pt", "Pt", "Pt", "Pt", "Pt", "Pt", "Pt", "Pt", "Zn", "Zn", "Zn", "Zn", "Zn", "Zn", "Zn", "Zn", "Zn", "S", "S", "S", "S", "S", "S", "Cd", "Cd", "Cd", "Cd", "Cd", "Cd", "S", "S", "S", "S", "S", "S", "Cd", "Cd", "Cd", "Cd", "Cd", "Cd", "S", "S", "S", "S", "S", "S", "Cd", "Cd", "Cd", "Cd", "Cd", "Cd", "S", "S", "S", "S", "S", "S", "Cd", "Cd", "Cd", "Cd", "Cd", "Cd", "S", "S", "S", "S", "S", "S", "Cd", "Cd", "Cd", "Cd", "Cd", "Cd", "S", "S", "S", "S", "S", "S", "Cd", "Cd", "Cd", "Cd", "Cd", "Cd", "S", "S", "S", "S", "S", "S", "Cd", "Cd", "Cd", "Cd", "Cd", "Cd", "S", "S", "S", "S", "S", "S", "Zn", "Zn", "Zn", "Zn", "Zn", "Zn", "Zn", "Zn", "Zn", "Zn", "Zn", "Pt", "Pt", "Pt", "Pt", "Pt", "Pt", "Pt", "Pt", "Pt", "Zn", "Zn", "Zn", "Zn", "Zn", "Zn", "Zn", "Zn", "Zn", "Pt", "Pt", "Pt", "Pt", "Pt", "Pt", "Pt", "Pt", "Pt", "Zn", "Zn", "Zn", "Zn", "Zn", "Zn", "Zn", "Zn", "Zn", "Pt", "Pt", "Pt", "Pt", "Pt", "Pt", "Pt", "Pt", "Pt"], "cartesian_positions_angstrom": [[-2.232, -4.799, -17.432], [0.327, -8.428, -17.422], [-4.792, -1.177, -17.413], [-7.539, -1.201, -17.413], [-4.99, -4.81, -17.413], [-2.001, -1.189, -17.408], [-5.262, -8.41, -17.412], [0.536, -4.795, -17.413], [-2.452, -8.424, -17.41], [-0.949, -6.62, -15.965], [1.597, -10.278, -15.954], [-3.504, -2.951, -15.954], [-6.287, -3.064, -15.952], [-3.959, -10.154, -15.948], [-6.503, -6.545, -15.943], [-3.739, -6.657, -15.942], [-0.715, -2.962, -15.929], [-1.187, -10.233, -15.922], [-2.246, -4.807, -14.732], [0.354, -8.421, -14.7], [-4.826, -1.196, -14.642], [-7.524, -1.205, -14.628], [-5.27, -8.412, -14.608], [-4.982, -4.81, -14.589], [0.529, -4.802, -14.575], [-2.446, -8.412, -14.562], [-2.006, -1.192, -14.551], [-6.245, -1.186, -12.438], [-6.251, -8.403, -12.374], [-4.198, -4.778, -12.308], [0.02, -4.772, -12.251], [-2.128, -8.369, -12.215], [-2.084, -1.154, -12.191], [0.0, -7.17, -11.424], [-2.092, -3.569, -11.416], [-6.222, -10.77, -11.422], [-2.104, -10.766, -11.399], [-6.249, -3.534, -11.388], [-4.22, -7.148, -11.373], [0.003, -7.232, -8.894], [-8.334, 0.0, -8.898], [-2.091, -3.621, -8.885], [-4.182, -0.003, -8.876], [-6.263, -3.598, -8.87], [-4.186, -7.216, -8.856], [-2.085, -1.208, -8.043], [-2.09, -8.424, -8.038], [-0.005, -4.823, -8.037], [-4.18, -4.804, -8.029], [-6.264, -8.435, -8.027], [-6.263, -1.197, -8.022], [-6.256, -8.427, -5.5], [0.0, -4.816, -5.5], [-2.085, -8.427, -5.5], [-4.17, -4.816, -5.5], [-6.256, -1.204, -5.5], [-2.085, -1.204, -5.5], [-4.17, -7.223, -4.666], [-6.256, -3.612, -4.666], [0.0, -7.223, -4.666], [-2.085, -3.612, -4.666], [-2.085, -10.835, -4.666], [0.0, 0.0, -4.666], [-4.17, -7.223, -2.112], [-6.256, -3.612, -2.112], [0.0, -7.223, -2.112], [-2.085, -3.612, -2.112], [-2.085, -10.835, -2.112], [0.0, 0.0, -2.112], [-6.256, -8.427, -1.277], [0.0, -4.816, -1.277], [-2.085, -8.427, -1.277], [-4.17, -4.816, -1.277], [-6.256, -1.204, -1.277], [-2.085, -1.204, -1.277], [-6.256, -8.427, 1.277], [0.0, -4.816, 1.277], [-2.085, -8.427, 1.277], [-4.17, -4.816, 1.277], [-6.256, -1.204, 1.277], [-2.085, -1.204, 1.277], [-4.17, -7.223, 2.112], [-6.256, -3.612, 2.112], [0.0, -7.223, 2.112], [-2.085, -3.612, 2.112], [-2.085, -10.835, 2.112], [0.0, 0.0, 2.112], [-4.17, -7.223, 4.666], [-6.256, -3.612, 4.666], [0.0, -7.223, 4.666], [-2.085, -3.612, 4.666], [-2.085, -10.835, 4.666], [0.0, 0.0, 4.666], [-6.256, -8.427, 5.5], [0.0, -4.816, 5.5], [-2.085, -8.427, 5.5], [-4.17, -4.816, 5.5], [-6.256, -1.204, 5.5], [-2.085, -1.204, 5.5], [-2.08, -1.19, 8.029], [-2.112, -8.462, 8.042], [0.036, -4.845, 8.041], [-6.251, -8.44, 8.051], [-4.143, -4.806, 8.064], [-6.271, -1.19, 8.083], [-2.056, -3.6, 8.827], [0.004, -7.257, 8.832], [-4.174, -7.228, 8.835], [-6.247, -3.604, 8.846], [-4.168, -0.005, 8.908], [-0.017, -0.022, 8.932], [-1.474, -3.343, 11.29], [-0.561, -7.46, 11.314], [-3.846, -0.48, 11.395], [-4.211, -7.15, 11.411], [-6.166, -3.73, 11.425], [1.788, -10.38, 11.424], [-0.982, -5.389, 11.972], [-5.532, -8.589, 12.567], [-4.885, -2.231, 12.573], [-5.148, -5.421, 12.615], [-2.057, -0.029, 13.092], [-2.616, -7.348, 13.241], [0.615, -3.474, 13.258], [-2.746, -10.526, 13.274], [-7.588, -0.257, 13.315], [-2.471, -3.541, 13.366], [0.454, -7.271, 13.382], [-0.988, -5.391, 14.563], [-0.788, -1.813, 14.714], [-1.214, -9.013, 14.711], [-4.06, -9.062, 14.727], [-6.572, -5.442, 14.73], [-3.746, -5.378, 14.728], [-6.288, -1.771, 14.742], [-3.547, -1.741, 14.747], [1.541, -9.066, 14.762], [-5.279, -7.208, 16.066], [-5.054, -3.616, 16.069], [-2.506, -7.21, 16.1], [0.511, -3.615, 16.108], [0.041, -10.831, 16.131], [-2.274, -3.608, 16.137], [0.271, -7.204, 16.139], [-2.736, -10.788, 16.173], [-7.613, -0.035, 16.181], [-1.003, -5.413, 17.542], [-0.776, -1.826, 17.602], [1.545, -9.038, 17.6], [-6.559, -5.414, 17.585], [-6.329, -1.836, 17.595], [-4.016, -8.991, 17.588], [-3.784, -5.419, 17.58], [-3.552, -1.79, 17.596], [-1.23, -9.007, 17.598], [-2.504, -7.211, 18.997], [-2.282, -3.615, 18.996], [-2.045, 0.001, 19.002], [0.275, -7.209, 18.995], [0.501, -3.622, 19.0], [-7.6, -0.003, 19.002], [-5.294, -7.213, 18.997], [-5.05, -3.618, 18.994], [-4.832, 0.013, 19.003], [-1.004, -5.414, 20.413], [-0.77, -1.81, 20.431], [1.546, -9.02, 20.428], [-6.561, -5.416, 20.43], [-6.329, -1.809, 20.425], [-4.014, -9.02, 20.425], [-3.78, -5.418, 20.424], [-3.554, -1.804, 20.426], [-1.23, -9.022, 20.427]]}, "structure_relaxed_in_r2scan": {"lattice_angstrom": [[-8.341, 0.0, 0.0], [2.085, -10.835, 0.0], [2.96, 4.812, 39.282]], "species": ["Zn", "Zn", "Zn", "Zn", "Zn", "Zn", "Zn", "Zn", "Zn", "Pt", "Pt", "Pt", "Pt", "Pt", "Pt", "Pt", "Pt", "Pt", "Zn", "Zn", "Zn", "Zn", "Zn", "Zn", "Zn", "Zn", "Zn", "S", "S", "S", "S", "S", "S", "Cd", "Cd", "Cd", "Cd", "Cd", "Cd", "S", "S", "S", "S", "S", "S", "Cd", "Cd", "Cd", "Cd", "Cd", "Cd", "S", "S", "S", "S", "S", "S", "Cd", "Cd", "Cd", "Cd", "Cd", "Cd", "S", "S", "S", "S", "S", "S", "Cd", "Cd", "Cd", "Cd", "Cd", "Cd", "S", "S", "S", "S", "S", "S", "Cd", "Cd", "Cd", "Cd", "Cd", "Cd", "S", "S", "S", "S", "S", "S", "Cd", "Cd", "Cd", "Cd", "Cd", "Cd", "S", "S", "S", "S", "S", "S", "Cd", "Cd", "Cd", "Cd", "Cd", "Cd", "S", "S", "S", "S", "S", "S", "Zn", "Zn", "Zn", "Zn", "Zn", "Zn", "Zn", "Zn", "Zn", "Zn", "Zn", "Pt", "Pt", "Pt", "Pt", "Pt", "Pt", "Pt", "Pt", "Pt", "Zn", "Zn", "Zn", "Zn", "Zn", "Zn", "Zn", "Zn", "Zn", "Pt", "Pt", "Pt", "Pt", "Pt", "Pt", "Pt", "Pt", "Pt", "Zn", "Zn", "Zn", "Zn", "Zn", "Zn", "Zn", "Zn", "Zn", "Pt", "Pt", "Pt", "Pt", "Pt", "Pt", "Pt", "Pt", "Pt"], "cartesian_positions_angstrom": [[-2.229, -4.798, -17.455], [0.335, -8.43, -17.441], [-4.801, -1.172, -17.423], [-7.524, -1.21, -17.414], [-4.977, -4.813, -17.409], [-2.004, -1.186, -17.408], [-5.267, -8.403, -17.41], [0.528, -4.789, -17.41], [-2.449, -8.42, -17.408], [-0.947, -6.627, -15.976], [1.597, -10.296, -15.958], [-3.501, -2.944, -15.965], [-6.287, -3.088, -15.941], [-3.963, -10.136, -15.941], [-6.506, -6.526, -15.94], [-3.746, -6.677, -15.93], [-0.719, -2.95, -15.934], [-1.196, -10.24, -15.927], [-2.242, -4.808, -14.803], [0.348, -8.43, -14.765], [-4.832, -1.194, -14.684], [-7.506, -1.208, -14.646], [-5.3, -8.408, -14.604], [-4.951, -4.809, -14.576], [0.511, -4.791, -14.565], [-2.428, -8.412, -14.553], [-2.004, -1.186, -14.545], [-6.264, -1.183, -12.394], [-6.235, -8.406, -12.337], [-4.228, -4.774, -12.272], [0.03, -4.778, -12.236], [-2.138, -8.367, -12.206], [-2.089, -1.157, -12.193], [0.005, -7.184, -11.456], [-2.1, -3.581, -11.459], [-6.232, -10.772, -11.428], [-2.115, -10.772, -11.428], [-6.264, -3.52, -11.38], [-4.218, -7.143, -11.376], [-0.002, -7.231, -8.898], [-8.343, 0.002, -8.881], [-2.091, -3.62, -8.897], [-4.181, -0.004, -8.878], [-6.267, -3.596, -8.843], [-4.183, -7.216, -8.838], [-2.089, -1.213, -8.058], [-2.086, -8.427, -8.052], [-0.012, -4.825, -8.052], [-4.175, -4.8, -8.044], [-6.269, -8.429, -8.042], [-6.264, -1.189, -8.036], [-6.256, -8.427, -5.5], [0.0, -4.816, -5.5], [-2.085, -8.427, -5.5], [-4.17, -4.816, -5.5], [-6.256, -1.204, -5.5], [-2.085, -1.204, -5.5], [-4.17, -7.223, -4.666], [-6.256, -3.612, -4.666], [0.0, -7.223, -4.666], [-2.085, -3.612, -4.666], [-2.085, -10.835, -4.666], [0.0, 0.0, -4.666], [-4.17, -7.223, -2.112], [-6.256, -3.612, -2.112], [0.0, -7.223, -2.112], [-2.085, -3.612, -2.112], [-2.085, -10.835, -2.112], [0.0, 0.0, -2.112], [-6.256, -8.427, -1.277], [0.0, -4.816, -1.277], [-2.085, -8.427, -1.277], [-4.17, -4.816, -1.277], [-6.256, -1.204, -1.277], [-2.085, -1.204, -1.277], [-6.256, -8.427, 1.277], [0.0, -4.816, 1.277], [-2.085, -8.427, 1.277], [-4.17, -4.816, 1.277], [-6.256, -1.204, 1.277], [-2.085, -1.204, 1.277], [-4.17, -7.223, 2.112], [-6.256, -3.612, 2.112], [0.0, -7.223, 2.112], [-2.085, -3.612, 2.112], [-2.085, -10.835, 2.112], [0.0, 0.0, 2.112], [-4.17, -7.223, 4.666], [-6.256, -3.612, 4.666], [0.0, -7.223, 4.666], [-2.085, -3.612, 4.666], [-2.085, -10.835, 4.666], [0.0, 0.0, 4.666], [-6.256, -8.427, 5.5], [0.0, -4.816, 5.5], [-2.085, -8.427, 5.5], [-4.17, -4.816, 5.5], [-6.256, -1.204, 5.5], [-2.085, -1.204, 5.5], [-2.087, -1.185, 8.018], [-2.103, -8.45, 8.029], [0.02, -4.832, 8.029], [-6.233, -8.442, 8.039], [-4.162, -4.812, 8.051], [-6.268, -1.199, 8.07], [-2.083, -3.598, 8.828], [0.025, -7.25, 8.826], [-4.161, -7.227, 8.868], [-6.259, -3.609, 8.872], [-4.172, 0.008, 8.908], [-0.015, -0.027, 8.926], [-1.516, -3.349, 11.275], [-0.507, -7.44, 11.288], [-3.859, -0.448, 11.39], [-4.21, -7.133, 11.436], [-6.158, -3.711, 11.438], [1.806, -10.383, 11.41], [-0.986, -5.386, 11.96], [-5.54, -8.588, 12.588], [-4.861, -2.22, 12.59], [-5.162, -5.409, 12.643], [-2.056, -0.018, 13.079], [-2.64, -7.339, 13.291], [0.644, -3.479, 13.311], [-2.757, -10.531, 13.296], [-7.594, -0.266, 13.32], [-2.458, -3.527, 13.383], [0.436, -7.283, 13.397], [-0.999, -5.396, 14.53], [-0.784, -1.798, 14.72], [-1.228, -9.018, 14.714], [-4.077, -9.06, 14.738], [-6.58, -5.452, 14.757], [-3.758, -5.36, 14.752], [-6.276, -1.757, 14.75], [-3.538, -1.725, 14.765], [1.529, -9.074, 14.783], [-5.282, -7.212, 16.075], [-5.06, -3.6, 16.077], [-2.517, -7.212, 16.102], [0.511, -3.603, 16.109], [0.038, -10.826, 16.136], [-2.267, -3.598, 16.136], [0.257, -7.207, 16.138], [-2.738, -10.783, 16.187], [-7.614, -0.029, 16.192], [-1.008, -5.407, 17.524], [-0.775, -1.821, 17.606], [1.542, -9.031, 17.618], [-6.562, -5.411, 17.597], [-6.329, -1.834, 17.602], [-4.022, -8.98, 17.594], [-3.787, -5.407, 17.597], [-3.556, -1.783, 17.61], [-1.234, -9.0, 17.606], [-2.503, -7.206, 19.008], [-2.285, -3.605, 19.003], [-2.045, 0.004, 19.009], [0.268, -7.197, 19.001], [0.499, -3.616, 19.01], [-7.602, 0.003, 19.012], [-5.296, -7.204, 19.009], [-5.05, -3.613, 19.008], [-4.837, 0.022, 19.014], [-1.009, -5.398, 20.417], [-0.773, -1.808, 20.441], [1.545, -9.006, 20.439], [-6.567, -5.409, 20.445], [-6.33, -1.804, 20.432], [-4.016, -9.006, 20.437], [-3.778, -5.42, 20.44], [-3.556, -1.785, 20.443], [-1.229, -9.023, 20.438]]}}, {"contact_face": "(110)", "contact_strains_percent": [4.0, 3.3], "area_angstrom2": 60.2, "formula": "Cd28Pt27S32Zn28", "electron_barrier_eV": 0.14, "hole_barrier_eV": 2.03, "interface_energy_J_per_m2": 1.1, "rough_electron_barrier_at_the_opposite_face_eV": 0.07, "k_mesh": [4, 4, 1], "largest_force_eV_per_angstrom": 0.065, "relaxation_settled": true, "thickest_mixed_layer_angstrom": 0.0, "contact_atoms": 55, "contact_atoms_over_3.6_angstrom_from_the_semiconductors": 36, "structure_from_the_learned_potential": {"lattice_angstrom": [[8.341, 0.0, 0.0], [-4.17, 7.223, 0.0], [1.911, 0.382, 38.785]], "species": ["Pt", "Zn", "Pt", "Pt", "Pt", "Zn", "Zn", "Zn", "Zn", "Zn", "Pt", "Pt", "Zn", "Pt", "Zn", "S", "S", "S", "S", "Cd", "Cd", "Cd", "Cd", "S", "S", "S", "S", "Cd", "Cd", "Cd", "Cd", "S", "S", "S", "S", "Cd", "Cd", "Cd", "Cd", "S", "S", "S", "S", "Cd", "Cd", "Cd", "Cd", "S", "S", "S", "S", "Cd", "Cd", "Cd", "Cd", "S", "S", "S", "S", "Cd", "Cd", "Cd", "Cd", "S", "S", "S", "S", "Cd", "Cd", "Cd", "Cd", "S", "S", "S", "S", "Zn", "Zn", "Zn", "Zn", "Pt", "Pt", "Pt", "Pt", "Pt", "Pt", "Zn", "Pt", "Zn", "Zn", "Zn", "Pt", "Pt", "Zn", "Pt", "Zn", "Pt", "Zn", "Pt", "Zn", "Pt", "Zn", "Pt", "Zn", "Pt", "Zn", "Pt", "Zn", "Pt", "Zn", "Pt", "Zn", "Pt", "Zn", "Pt", "Zn"], "cartesian_positions_angstrom": [[3.345, 7.03, -16.267], [1.178, 5.197, -16.253], [-0.844, 7.107, -16.219], [-0.96, 3.413, -16.225], [3.241, 3.435, -16.208], [1.212, 1.552, -16.205], [5.349, 5.1, -16.198], [5.356, 1.657, -16.167], [7.445, 1.528, -14.391], [-0.804, 5.238, -14.375], [1.205, 3.366, -14.336], [1.151, 7.025, -14.34], [3.187, 5.212, -14.334], [-3.073, 6.803, -14.324], [3.308, 1.67, -14.297], [-0.098, 2.497, -12.358], [-1.995, 5.934, -12.32], [2.147, 6.166, -12.249], [4.078, 2.336, -12.156], [2.066, 3.705, -11.479], [0.129, 0.086, -11.469], [6.124, 3.568, -11.362], [-0.001, 7.197, -11.294], [2.047, 3.636, -8.938], [0.033, 0.014, -8.938], [6.227, 3.595, -8.855], [0.005, 7.204, -8.794], [4.105, 2.418, -8.037], [2.131, 6.021, -8.033], [-0.002, 2.409, -8.032], [-2.101, 6.006, -8.021], [2.085, 6.019, -5.5], [4.17, 2.408, -5.5], [-2.085, 6.019, -5.5], [0.0, 2.408, -5.5], [0.0, 0.0, -4.666], [-2.085, 3.612, -4.666], [4.17, 0.0, -4.666], [2.085, 3.612, -4.666], [0.0, 0.0, -2.112], [-2.085, 3.612, -2.112], [4.17, 0.0, -2.112], [2.085, 3.612, -2.112], [2.085, 6.019, -1.277], [4.17, 2.408, -1.277], [-2.085, 6.019, -1.277], [0.0, 2.408, -1.277], [2.085, 6.019, 1.277], [4.17, 2.408, 1.277], [-2.085, 6.019, 1.277], [0.0, 2.408, 1.277], [0.0, 0.0, 2.112], [-2.085, 3.612, 2.112], [4.17, 0.0, 2.112], [2.085, 3.612, 2.112], [0.0, 0.0, 4.666], [-2.085, 3.612, 4.666], [4.17, 0.0, 4.666], [2.085, 3.612, 4.666], [2.085, 6.019, 5.5], [4.17, 2.408, 5.5], [-2.085, 6.019, 5.5], [0.0, 2.408, 5.5], [-0.11, 2.392, 8.062], [2.206, 6.002, 8.063], [4.061, 2.391, 8.062], [-1.965, 6.002, 8.063], [-4.051, 7.214, 8.84], [1.977, 3.6, 8.843], [0.12, 7.212, 8.84], [6.146, 3.6, 8.846], [1.297, 3.772, 11.331], [5.461, 3.772, 11.334], [0.765, 0.16, 11.338], [4.936, 0.16, 11.338], [1.005, 1.976, 12.83], [1.01, 5.58, 12.831], [5.178, 1.974, 12.833], [-3.157, 5.582, 12.834], [3.054, 0.166, 12.908], [7.224, 0.165, 12.908], [3.147, 3.779, 12.913], [-1.027, 3.779, 12.915], [1.022, 0.174, 14.797], [5.193, 0.17, 14.798], [3.096, 1.974, 14.815], [1.007, 3.781, 14.801], [-1.072, 1.974, 14.815], [3.098, 5.586, 14.815], [-1.071, 5.586, 14.815], [5.176, 3.781, 14.804], [3.103, 0.167, 16.729], [1.015, 5.586, 16.75], [7.275, 0.169, 16.73], [-3.157, 5.59, 16.746], [3.095, 3.782, 16.737], [5.183, 1.973, 16.748], [-1.071, 3.782, 16.733], [1.014, 1.98, 16.752], [1.028, 0.168, 18.676], [-1.068, 5.584, 18.683], [5.198, 0.169, 18.677], [3.095, 5.59, 18.679], [0.995, 3.789, 18.688], [3.098, 1.963, 18.671], [5.19, 3.787, 18.668], [-1.07, 1.97, 18.675], [7.313, 0.166, 20.622], [-3.153, 5.591, 20.601], [3.156, 0.157, 20.62], [1.012, 5.611, 20.63], [-1.111, 3.758, 20.637], [1.012, 1.978, 20.607], [3.077, 3.758, 20.592], [5.187, 1.992, 20.602]]}, "structure_relaxed_in_r2scan": {"lattice_angstrom": [[8.341, 0.0, 0.0], [-4.17, 7.223, 0.0], [1.881, 0.381, 38.79]], "species": ["Pt", "Zn", "Pt", "Pt", "Pt", "Zn", "Zn", "Zn", "Zn", "Zn", "Pt", "Pt", "Zn", "Pt", "Zn", "S", "S", "S", "S", "Cd", "Cd", "Cd", "Cd", "S", "S", "S", "S", "Cd", "Cd", "Cd", "Cd", "S", "S", "S", "S", "Cd", "Cd", "Cd", "Cd", "S", "S", "S", "S", "Cd", "Cd", "Cd", "Cd", "S", "S", "S", "S", "Cd", "Cd", "Cd", "Cd", "S", "S", "S", "S", "Cd", "Cd", "Cd", "Cd", "S", "S", "S", "S", "Cd", "Cd", "Cd", "Cd", "S", "S", "S", "S", "Zn", "Zn", "Zn", "Zn", "Pt", "Pt", "Pt", "Pt", "Pt", "Pt", "Zn", "Pt", "Zn", "Zn", "Zn", "Pt", "Pt", "Zn", "Pt", "Zn", "Pt", "Zn", "Pt", "Zn", "Pt", "Zn", "Pt", "Zn", "Pt", "Zn", "Pt", "Zn", "Pt", "Zn", "Pt", "Zn", "Pt", "Zn", "Pt", "Zn"], "cartesian_positions_angstrom": [[3.363, 7.042, -16.328], [1.194, 5.193, -16.288], [-0.809, 7.133, -16.264], [-0.935, 3.414, -16.232], [3.261, 3.42, -16.224], [1.239, 1.542, -16.23], [5.358, 5.084, -16.214], [5.392, 1.664, -16.173], [7.464, 1.507, -14.414], [-0.778, 5.28, -14.419], [1.218, 3.381, -14.371], [1.195, 7.004, -14.369], [3.223, 5.237, -14.396], [-3.04, 6.818, -14.351], [3.286, 1.638, -14.295], [-0.096, 2.499, -12.347], [-2.033, 5.922, -12.287], [2.078, 6.182, -12.196], [4.074, 2.319, -12.133], [2.067, 3.716, -11.52], [0.09, 0.068, -11.505], [6.124, 3.551, -11.376], [-0.061, 7.183, -11.266], [2.046, 3.638, -8.933], [0.015, 0.02, -8.931], [6.224, 3.593, -8.842], [-0.019, 7.207, -8.751], [4.101, 2.426, -8.056], [2.119, 6.025, -8.056], [-0.003, 2.413, -8.051], [-2.128, 6.002, -8.039], [2.085, 6.019, -5.5], [4.17, 2.408, -5.5], [-2.085, 6.019, -5.5], [0.0, 2.408, -5.5], [0.0, 0.0, -4.666], [-2.085, 3.612, -4.666], [4.17, 0.0, -4.666], [2.085, 3.612, -4.666], [0.0, 0.0, -2.112], [-2.085, 3.612, -2.112], [4.17, 0.0, -2.112], [2.085, 3.612, -2.112], [2.085, 6.019, -1.277], [4.17, 2.408, -1.277], [-2.085, 6.019, -1.277], [0.0, 2.408, -1.277], [2.085, 6.019, 1.277], [4.17, 2.408, 1.277], [-2.085, 6.019, 1.277], [0.0, 2.408, 1.277], [0.0, 0.0, 2.112], [-2.085, 3.612, 2.112], [4.17, 0.0, 2.112], [2.085, 3.612, 2.112], [0.0, 0.0, 4.666], [-2.085, 3.612, 4.666], [4.17, 0.0, 4.666], [2.085, 3.612, 4.666], [2.085, 6.019, 5.5], [4.17, 2.408, 5.5], [-2.085, 6.019, 5.5], [0.0, 2.408, 5.5], [-0.086, 2.4, 8.044], [2.196, 6.01, 8.045], [4.086, 2.397, 8.043], [-1.975, 6.008, 8.046], [-4.067, 7.22, 8.87], [2.016, 3.605, 8.875], [0.102, 7.218, 8.87], [6.184, 3.604, 8.879], [1.289, 3.768, 11.324], [5.449, 3.764, 11.329], [0.781, 0.151, 11.343], [4.948, 0.152, 11.343], [1.0, 1.978, 12.838], [1.005, 5.57, 12.851], [5.173, 1.973, 12.844], [-3.162, 5.574, 12.854], [3.075, 0.162, 12.917], [7.247, 0.158, 12.917], [3.112, 3.791, 12.929], [-1.064, 3.787, 12.927], [1.014, 0.181, 14.804], [5.188, 0.174, 14.804], [3.093, 1.973, 14.818], [0.999, 3.773, 14.808], [-1.076, 1.972, 14.813], [3.094, 5.588, 14.822], [-1.072, 5.587, 14.818], [5.168, 3.78, 14.812], [3.104, 0.162, 16.734], [1.014, 5.591, 16.746], [7.276, 0.172, 16.74], [-3.156, 5.594, 16.749], [3.087, 3.782, 16.745], [5.179, 1.975, 16.753], [-1.076, 3.78, 16.737], [1.011, 1.979, 16.759], [1.036, 0.172, 18.672], [-1.07, 5.575, 18.679], [5.195, 0.17, 18.668], [3.097, 5.587, 18.679], [0.994, 3.804, 18.676], [3.098, 1.958, 18.663], [5.181, 3.793, 18.662], [-1.071, 1.974, 18.674], [7.305, 0.16, 20.593], [-3.153, 5.58, 20.597], [3.149, 0.154, 20.594], [1.007, 5.615, 20.63], [-1.103, 3.754, 20.627], [1.009, 1.999, 20.591], [3.073, 3.746, 20.573], [5.194, 2.005, 20.581]]}}, {"contact_face": "(100)", "contact_strains_percent": [0.5, -5.5], "area_angstrom2": 75.3, "formula": "Cd35Pt32S40Zn41", "electron_barrier_eV": 0.18, "hole_barrier_eV": 1.99, "interface_energy_J_per_m2": 0.9, "rough_electron_barrier_at_the_opposite_face_eV": 1.03, "k_mesh": [4, 4, 1], "largest_force_eV_per_angstrom": 0.04, "relaxation_settled": true, "thickest_mixed_layer_angstrom": 0.2, "contact_atoms": 73, "contact_atoms_over_3.6_angstrom_from_the_semiconductors": 51, "structure_from_the_learned_potential": {"lattice_angstrom": [[0.0, 7.223, 0.0], [-10.426, -3.612, 0.0], [1.729, 0.798, 39.804]], "species": ["Zn", "Zn", "Zn", "Zn", "Zn", "Zn", "Zn", "Zn", "Pt", "Pt", "Pt", "Pt", "Pt", "Pt", "Pt", "Pt", "Zn", "Zn", "Zn", "Zn", "Zn", "Zn", "Zn", "Cd", "S", "S", "S", "S", "S", "Cd", "Cd", "Cd", "Cd", "S", "S", "S", "S", "S", "Cd", "Cd", "Cd", "Cd", "Cd", "S", "S", "S", "S", "S", "Cd", "Cd", "Cd", "Cd", "Cd", "S", "S", "S", "S", "S", "Cd", "Cd", "Cd", "Cd", "Cd", "S", "S", "S", "S", "S", "Cd", "Cd", "Cd", "Cd", "Cd", "S", "S", "S", "S", "S", "Cd", "Cd", "Cd", "Cd", "Cd", "S", "S", "S", "S", "S", "Cd", "Cd", "Cd", "Cd", "Cd", "S", "Zn", "Zn", "S", "S", "S", "S", "Zn", "Zn", "Zn", "Zn", "Zn", "Zn", "Zn", "Zn", "Pt", "Pt", "Pt", "Pt", "Pt", "Pt", "Pt", "Pt", "Zn", "Zn", "Zn", "Zn", "Zn", "Zn", "Zn", "Zn", "Pt", "Pt", "Pt", "Pt", "Pt", "Pt", "Pt", "Pt", "Zn", "Zn", "Zn", "Zn", "Zn", "Zn", "Zn", "Zn", "Pt", "Pt", "Pt", "Pt", "Pt", "Pt", "Pt", "Pt"], "cartesian_positions_angstrom": [[-6.714, 3.421, -17.48], [-4.04, 4.343, -17.469], [-5.396, 0.24, -17.442], [-2.778, 1.198, -17.432], [-0.144, 2.104, -17.427], [-7.976, -0.62, -17.42], [-9.312, 2.561, -17.414], [-1.462, 5.297, -17.41], [-4.772, 2.297, -16.02], [-5.976, -1.896, -15.975], [-2.079, 3.238, -15.96], [-7.348, 1.427, -15.958], [-8.641, -2.645, -15.924], [-3.448, -0.81, -15.903], [-9.942, 0.541, -15.885], [-0.849, 0.148, -15.852], [-3.995, 4.257, -14.571], [-7.926, -0.644, -14.537], [-5.418, 0.264, -14.544], [-9.347, 2.538, -14.454], [-2.822, 1.266, -14.462], [-1.519, 5.318, -14.446], [-0.139, 2.137, -14.41], [-6.648, 3.444, -14.034], [-6.312, -0.842, -12.636], [-3.84, 2.333, -12.604], [-8.398, 2.582, -12.329], [-2.025, 5.93, -12.198], [-10.32, -1.162, -12.126], [-4.157, 0.042, -11.405], [-8.248, 0.229, -11.322], [-0.013, 0.056, -11.255], [-2.047, 3.546, -11.248], [-6.25, 3.624, -9.109], [-4.198, 0.015, -8.909], [-8.302, 0.04, -8.836], [0.01, 7.219, -8.763], [-2.116, 3.59, -8.763], [-6.251, -1.338, -8.074], [-4.331, 2.458, -8.055], [-8.191, 2.496, -8.051], [-2.122, 6.035, -8.05], [-10.394, -1.172, -8.045], [-10.426, -1.204, -5.5], [-6.256, -1.204, -5.5], [-8.341, 2.408, -5.5], [-2.085, 6.019, -5.5], [-4.17, 2.408, -5.5], [-8.341, 0.0, -4.666], [-4.17, 0.0, -4.666], [-6.256, 3.612, -4.666], [0.0, 0.0, -4.666], [-2.085, 3.612, -4.666], [-8.341, 0.0, -2.112], [-4.17, 0.0, -2.112], [-6.256, 3.612, -2.112], [0.0, 0.0, -2.112], [-2.085, 3.612, -2.112], [-10.426, -1.204, -1.277], [-6.256, -1.204, -1.277], [-8.341, 2.408, -1.277], [-2.085, 6.019, -1.277], [-4.17, 2.408, -1.277], [-10.426, -1.204, 1.277], [-6.256, -1.204, 1.277], [-8.341, 2.408, 1.277], [-2.085, 6.019, 1.277], [-4.17, 2.408, 1.277], [-8.341, 0.0, 2.112], [-4.17, 0.0, 2.112], [-6.256, 3.612, 2.112], [0.0, 0.0, 2.112], [-2.085, 3.612, 2.112], [-8.341, 0.0, 4.666], [-4.17, 0.0, 4.666], [-6.256, 3.612, 4.666], [0.0, 0.0, 4.666], [-2.085, 3.612, 4.666], [-10.426, -1.204, 5.5], [-6.256, -1.204, 5.5], [-8.341, 2.408, 5.5], [-2.085, 6.019, 5.5], [-4.17, 2.408, 5.5], [-6.185, -1.19, 8.032], [-8.318, 2.391, 8.04], [-0.081, 2.364, 8.055], [-4.179, 2.425, 8.083], [-2.131, 6.023, 8.109], [-8.357, -0.092, 8.598], [-6.265, 3.66, 8.841], [-10.431, 3.573, 8.878], [-2.142, 3.619, 8.97], [-4.159, 0.051, 8.988], [-8.251, -0.036, 11.2], [-10.208, 1.123, 11.312], [-6.543, 1.514, 11.452], [-10.023, 3.37, 11.388], [-6.286, 3.746, 11.443], [-1.747, 3.623, 11.512], [-4.649, 0.214, 11.524], [-7.77, 3.533, 13.309], [-1.098, 2.042, 13.384], [-4.984, 4.198, 13.399], [-2.321, 5.082, 13.436], [-8.769, -0.726, 13.454], [-3.64, 1.059, 13.458], [-6.134, 0.036, 13.588], [-10.259, 2.566, 13.581], [-8.194, 1.403, 14.783], [-1.749, 0.012, 14.884], [-4.232, -1.115, 14.925], [-0.335, 4.008, 14.88], [-9.569, -2.607, 14.932], [-3.034, 3.094, 14.907], [-5.629, 2.207, 14.889], [-6.899, -1.901, 14.964], [-10.15, 2.458, 16.388], [-3.696, 1.064, 16.394], [-2.285, 5.119, 16.4], [-6.254, 0.176, 16.404], [-7.582, 3.324, 16.417], [-8.833, -0.643, 16.416], [-1.078, 2.025, 16.415], [-4.961, 4.189, 16.449], [-9.524, -2.726, 17.894], [-8.209, 1.326, 17.923], [-1.695, -0.045, 17.884], [-0.382, 4.035, 17.915], [-4.296, -0.966, 17.898], [-2.998, 3.108, 17.911], [-6.912, -1.856, 17.912], [-5.609, 2.189, 17.924], [-8.857, -0.713, 19.394], [-7.57, 3.353, 19.4], [-1.038, 1.989, 19.382], [-10.165, 2.462, 19.386], [-3.645, 1.066, 19.375], [-2.342, 5.147, 19.383], [-6.259, 0.163, 19.389], [-4.957, 4.234, 19.388], [-9.519, -2.735, 20.879], [-8.212, 1.323, 20.886], [-1.691, -0.039, 20.861], [-0.38, 4.028, 20.862], [-4.303, -0.956, 20.854], [-2.992, 3.097, 20.846], [-6.914, -1.848, 20.869], [-5.606, 2.193, 20.849]]}, "structure_relaxed_in_r2scan": {"lattice_angstrom": [[0.0, 7.223, 0.0], [-10.426, -3.612, 0.0], [1.734, 0.797, 39.805]], "species": ["Zn", "Zn", "Zn", "Zn", "Zn", "Zn", "Zn", "Zn", "Pt", "Pt", "Pt", "Pt", "Pt", "Pt", "Pt", "Pt", "Zn", "Zn", "Zn", "Zn", "Zn", "Zn", "Zn", "Cd", "S", "S", "S", "S", "S", "Cd", "Cd", "Cd", "Cd", "S", "S", "S", "S", "S", "Cd", "Cd", "Cd", "Cd", "Cd", "S", "S", "S", "S", "S", "Cd", "Cd", "Cd", "Cd", "Cd", "S", "S", "S", "S", "S", "Cd", "Cd", "Cd", "Cd", "Cd", "S", "S", "S", "S", "S", "Cd", "Cd", "Cd", "Cd", "Cd", "S", "S", "S", "S", "S", "Cd", "Cd", "Cd", "Cd", "Cd", "S", "S", "S", "S", "S", "Cd", "Cd", "Cd", "Cd", "Cd", "S", "Zn", "Zn", "S", "S", "S", "S", "Zn", "Zn", "Zn", "Zn", "Zn", "Zn", "Zn", "Zn", "Pt", "Pt", "Pt", "Pt", "Pt", "Pt", "Pt", "Pt", "Zn", "Zn", "Zn", "Zn", "Zn", "Zn", "Zn", "Zn", "Pt", "Pt", "Pt", "Pt", "Pt", "Pt", "Pt", "Pt", "Zn", "Zn", "Zn", "Zn", "Zn", "Zn", "Zn", "Zn", "Pt", "Pt", "Pt", "Pt", "Pt", "Pt", "Pt", "Pt"], "cartesian_positions_angstrom": [[-6.733, 3.421, -17.48], [-4.036, 4.348, -17.468], [-5.41, 0.236, -17.436], [-2.774, 1.19, -17.42], [-0.139, 2.095, -17.416], [-7.985, -0.613, -17.408], [-9.325, 2.564, -17.409], [-1.469, 5.306, -17.396], [-4.78, 2.296, -16.053], [-5.982, -1.906, -15.995], [-2.081, 3.237, -15.973], [-7.351, 1.434, -15.952], [-8.647, -2.65, -15.926], [-3.463, -0.799, -15.899], [-9.958, 0.552, -15.896], [-0.855, 0.15, -15.846], [-3.998, 4.253, -14.596], [-7.929, -0.633, -14.57], [-5.44, 0.261, -14.545], [-9.343, 2.534, -14.45], [-2.838, 1.278, -14.462], [-1.536, 5.326, -14.441], [-0.127, 2.14, -14.415], [-6.645, 3.468, -14.02], [-6.294, -0.865, -12.614], [-3.831, 2.314, -12.586], [-8.399, 2.57, -12.326], [-2.004, 5.934, -12.19], [-10.319, -1.163, -12.137], [-4.146, 0.016, -11.403], [-8.244, 0.21, -11.345], [0.004, 0.066, -11.265], [-2.039, 3.55, -11.268], [-6.245, 3.624, -9.107], [-4.192, 0.01, -8.898], [-8.301, 0.038, -8.845], [0.017, 7.218, -8.767], [-2.112, 3.587, -8.774], [-6.25, -1.333, -8.08], [-4.318, 2.454, -8.063], [-8.192, 2.487, -8.058], [-2.112, 6.031, -8.052], [-10.391, -1.173, -8.049], [-10.426, -1.204, -5.5], [-6.256, -1.204, -5.5], [-8.341, 2.408, -5.5], [-2.085, 6.019, -5.5], [-4.17, 2.408, -5.5], [-8.341, 0.0, -4.666], [-4.17, 0.0, -4.666], [-6.256, 3.612, -4.666], [0.0, 0.0, -4.666], [-2.085, 3.612, -4.666], [-8.341, 0.0, -2.112], [-4.17, 0.0, -2.112], [-6.256, 3.612, -2.112], [0.0, 0.0, -2.112], [-2.085, 3.612, -2.112], [-10.426, -1.204, -1.277], [-6.256, -1.204, -1.277], [-8.341, 2.408, -1.277], [-2.085, 6.019, -1.277], [-4.17, 2.408, -1.277], [-10.426, -1.204, 1.277], [-6.256, -1.204, 1.277], [-8.341, 2.408, 1.277], [-2.085, 6.019, 1.277], [-4.17, 2.408, 1.277], [-8.341, 0.0, 2.112], [-4.17, 0.0, 2.112], [-6.256, 3.612, 2.112], [0.0, 0.0, 2.112], [-2.085, 3.612, 2.112], [-8.341, 0.0, 4.666], [-4.17, 0.0, 4.666], [-6.256, 3.612, 4.666], [0.0, 0.0, 4.666], [-2.085, 3.612, 4.666], [-10.426, -1.204, 5.5], [-6.256, -1.204, 5.5], [-8.341, 2.408, 5.5], [-2.085, 6.019, 5.5], [-4.17, 2.408, 5.5], [-6.186, -1.194, 8.023], [-8.326, 2.388, 8.034], [-0.081, 2.37, 8.047], [-4.186, 2.426, 8.073], [-2.132, 6.019, 8.094], [-8.352, -0.094, 8.625], [-6.275, 3.654, 8.857], [-10.438, 3.576, 8.876], [-2.146, 3.617, 8.972], [-4.159, 0.048, 8.994], [-8.259, -0.014, 11.204], [-10.222, 1.127, 11.316], [-6.536, 1.521, 11.532], [-10.097, 3.38, 11.386], [-6.3, 3.757, 11.444], [-1.756, 3.615, 11.519], [-4.632, 0.23, 11.512], [-7.762, 3.553, 13.328], [-1.091, 2.053, 13.392], [-4.982, 4.196, 13.408], [-2.31, 5.064, 13.457], [-8.741, -0.727, 13.457], [-3.642, 1.068, 13.458], [-6.11, 0.024, 13.635], [-10.246, 2.574, 13.595], [-8.196, 1.414, 14.769], [-1.751, 0.02, 14.885], [-4.217, -1.13, 14.94], [-0.321, 4.007, 14.9], [-9.566, -2.599, 14.944], [-3.028, 3.087, 14.951], [-5.626, 2.198, 14.886], [-6.899, -1.904, 14.986], [-10.147, 2.462, 16.377], [-3.704, 1.052, 16.395], [-2.272, 5.125, 16.402], [-6.254, 0.178, 16.41], [-7.58, 3.317, 16.417], [-8.818, -0.639, 16.419], [-1.074, 2.018, 16.416], [-4.967, 4.186, 16.452], [-9.522, -2.737, 17.894], [-8.21, 1.322, 17.929], [-1.692, -0.046, 17.888], [-0.378, 4.027, 17.917], [-4.296, -0.962, 17.907], [-2.995, 3.114, 17.91], [-6.911, -1.858, 17.924], [-5.612, 2.198, 17.932], [-8.86, -0.719, 19.397], [-7.573, 3.349, 19.408], [-1.042, 1.988, 19.383], [-10.167, 2.453, 19.391], [-3.643, 1.071, 19.379], [-2.341, 5.148, 19.388], [-6.256, 0.169, 19.395], [-4.949, 4.235, 19.393], [-9.521, -2.744, 20.878], [-8.212, 1.311, 20.892], [-1.689, -0.038, 20.867], [-0.379, 4.016, 20.867], [-4.304, -0.95, 20.858], [-2.991, 3.104, 20.849], [-6.916, -1.845, 20.866], [-5.609, 2.201, 20.85]]}}], "notes_on_the_results": {"notes": ["in cells 1, 2, 3 and 4 the two interfaces together are rich in the semiconductor's anions, as the search could choose among a face's endings and add atoms; a real contact with fewer to draw on could have another barrier", "at electron barriers under 0.18 eV the Fermi level is inside r²SCAN's own conduction band, whose electrons may hold the barrier up", "the search could add or remove atoms at the chemical potentials given, as if from a reservoir, and the interface energy includes what that gained; had the two crystals been their only source, with pure elements left over, the same cells would give 1.81 J/m², or less if those elements reacted in turn", "the calculated gap is 0.2 to 0.4 eV narrower than the measured one"]}, "run_times": ["structure search with the learned potential PET-MAD, 5 runs (115 to 173 atoms): 545 to 1,172 s each on 16 vCPUs (AMD EPYC).", "r²SCAN relaxation in our DFT code, 4 runs (115 to 173 atoms): 93 to 271 s each on 16 vCPUs (AMD EPYC, Intel Xeon).", "r²SCAN single point in our DFT code (116 atoms): 561 s on 16 vCPUs (AMD EPYC).", "r²SCAN single point in our DFT code (173 atoms): 265 s on 60 vCPUs (Intel Xeon).", "r²SCAN single point in our DFT code, 2 runs (115 to 148 atoms): 165 to 388 s each on 16 vCPUs (AMD EPYC, Intel Xeon)."]}